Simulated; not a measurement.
{"formula": "MgCd3Te4", "space_group": "I-42m", "property": "point defect", "of": {"defect": "Mg on Cd's site", "site": ["Cd", "2b", 0, 0, 0.5]}, "method": {"name": "HSE06 supercell at one k-point, with the atoms held where r²SCAN+rVV10 left them after a search in PBEsol, and corrected for its size", "program": "VASP 6.6.1, with our DFT code for the band gap and the permittivities, and pydefect 0.10.1 for the correction", "known_error": "This sort of defect wasn't checked systematically, but donors' levels deeper than 0.1 eV were 0.3 eV from measured ones on average, and anion vacancies' 0.5 eV."}, "notes": ["An electron that might trap itself beside it wasn't sought. Places off the site weren't searched at a charge of 0, and so small an ion may lie lower at one. Only the nearest neighbours are listed, so longer bonds may be left out.", "The remaining notes are on the crystal's structure and ground state.", "The gap in r²SCAN+rVV10 is typically 20 to 30% too narrow, by our tests.", "With spin–orbit coupling a gap in r²SCAN+rVV10 is usually too narrow, so it needn't be nearer the real one than the gap without."], "structure": {"cell": {"a": 6.497, "c": 12.993}, "sites": [["Mg", "2a", 0, 0, 0], ["Cd", "2b", 0, 0, 0.5], ["Cd", "4d", 0, 0.5, 0.25], ["Te", "8i", 0.2472, 0.2472, 0.1237]], "relaxed_in": "r²SCAN+rVV10", "starting_structure": "a calculated one from the Alexandria database"}, "values": {"host_band_gap_eV": 2.01, "stable_charges": [0], "transition_levels": []}, "ground_state": {"method": "r²SCAN+rVV10", "program": "our DFT code", "energy_above_hull_meV_per_atom": 2, "magnetic_order": "none"}, "notes_on_the_results": {"notes": ["Charges from +2 to −2 were calculated, in a supercell of 48 atoms whose images lie 12.2 Å apart. There, at one mean-value k-point, away from Γ, VASP relaxed 15 defect structures with PBEsol, and then, with r²SCAN+rVV10, the best at each charge that the defect held. A relaxation stops, often at its first step in the second functional, once it is predicted to gain under 4 meV more in the first or 8 meV in the second, and that gain is counted. One that runs out of steps may have up to 50 meV left. The size correction (after Kumagai and Oba) uses a static permittivity of 9.5. Of two sites it is on the one that is lowest at a charge of 0, by 0.00 eV in PBEsol. Its other charges were started only there, and on another site its levels may differ.", "VASP then ran HSE06 on one of the defect's structures and on the perfect cell, with the atoms held. Those are the states that were stable in r²SCAN or might become so, and the hybrid hasn't tested any other charge. The valence-band top is the perfect cell's highest level, moved by r²SCAN's step from its k-point to the true top, and the gap of 2.0 eV is HSE06's by our DFT code. These values leave out spin–orbit coupling, which narrows the ground state's gap by 0.26 eV.", "The defect is neutral at every Fermi level, with no level found in the gap. No positive state was found to be stable in the gap. No negative state was found to be stable in the gap.", "Counting from the valence-band top, the study from r²SCAN+rVV10's energies, in the same gap, has no level in the gap.", "At a charge of 0, it has 4 Te at 2.80 Å, where Cd had 4 Te at 2.82 Å."]}, "run_times": {"this_property": ["Our DFT code, r²SCAN single point, 2 runs (8 atoms): 9 s (32 k-points) and 12 s (147 k-points) on 4 vCPUs (AMD EPYC).", "Our DFT code, r²SCAN single point with band energies, 3 runs (8 atoms): from 8 s (32 k-points, bands at 10 k-points) to 14 s (32 k-points, bands at 39 k-points) on 4 vCPUs (AMD EPYC), summing to 33 s.", "Our DFT code, HSE06 single point with band energies (8 atoms, 32 k-points, bands at 1 k-point): 45 s on 16 vCPUs (AMD EPYC).", "Our DFT code, r²SCAN DFPT Γ-point phonons, permittivity and Born charges with their ground state (8 atoms, 75 k-points, 7×7×7 k-mesh for the density and further k-points of its own for the field's response): 57 s on 16 vCPUs (AMD EPYC).", "pydefect, finite-size charge corrections, 13 runs: 2 to 3 s each on 4 vCPUs, summing to 27 s.", "Its runs, timed or not, include those on the perfect crystal, and the semilocal search for the defect's structures."]}}